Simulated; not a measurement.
{"formula": "CaY2S3", "space_group": "Immm", "property": "plasma frequency and Fermi velocity", "method": {"name": "r²SCAN", "program": "The DFT code and BoltzTraP2 26.3.1", "known_error": "In our tests on 28 metals, its plasma frequencies missed the measured ones by 13% in the median and were mostly too high, most of all in the magnets Fe and FeSn, at 1.7 and 2.6 times the measured."}, "notes": ["BoltzTraP2 interpolated the bands from 711 irreducible k-points. The sums over the Fermi surface are at 300 K, without spin–orbit coupling. The plasma frequency is Drude's, unscreened. All electrons are taken to have one mean free path λ, which isn't calculated. Correlations that make electrons heavier are left out."], "values": {"plasma_frequency_eV": 5.08, "rms_fermi_velocity_1e5_m_per_s": 7.88, "resistivity_times_mean_free_path_1e-16_ohm_m2": 15.6, "lowest_plasma_frequency_eV": 4.23, "highest_plasma_frequency_eV": 5.55, "resistivity_times_mean_free_path_along_best_axis_1e-16_ohm_m2": 13.8, "resistivity_times_mean_free_path_along_worst_axis_1e-16_ohm_m2": 20.5}, "structure": {"cell": {"a": 3.92, "b": 5.563, "c": 11.849}, "sites": [["Ca", "2a", 0, 0, 0], ["Y", "4i", 0, 0, 0.3352], ["S", "2d", 0.5, 0, 0.5], ["S", "4j", 0.5, 0, 0.1679]], "relaxed_in": "r²SCAN", "starting_structure": "a calculated one from the Alexandria database"}, "ground_state": {"method": "r²SCAN", "program": "dft", "energy_above_hull_meV_per_atom": 17, "magnetic_order": "none"}, "notes_on_the_results": {"notes": ["The plasma frequency is 5.55 eV along b, 5.36 along a and 4.23 along c, with a root mean square of 5.08. On their own k-mesh, these sums have 0.34 states per eV and atom at the Fermi level.", "The resistivity times λ is 13.8 × 10⁻¹⁶ Ω m² along a, 14.0 along b and 20.5 along c, with a harmonic mean of 15.6.", "The remaining notes are on the crystal's structure and ground state.", "The crystal lies 17 meV per atom above another structure of this formula, one built by analogy with a form of CaSm₂S₃, in space group P-3m1."]}, "run_times": {"this_property": ["r²SCAN single point with band energies (6 atoms, 360 k-points, bands at 103 k-points): 15 s on 4 vCPUs (AMD EPYC).", "r²SCAN single point with band energies, 4 runs (6 atoms, 360 k-points): from 7 s (bands at 249 k-points) to 9 s (bands at 320 k-points) on 16 vCPUs (AMD EPYC), summing to 34 s.", "BoltzTraP2, band interpolation and Boltzmann transport, 3 runs (6 atoms, 3 bands): from 8 s (711 irreducible k-points) to 10 s (103 irreducible k-points) on 4 vCPUs (AMD EPYC), summing to 27 s.", "Together these used 12 vCPU-minutes."]}}